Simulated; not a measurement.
{"molecule": "Mn(EtCp)(OH)", "what": "The cross section and rate for the ionisation of (ethylcyclopentadienyl)(hydroxo)manganese by electrons, with its polarisability, in the gas", "formula": "C7H10MnO", "ligands": {"EtCp": "ethylcyclopentadienyl", "OH": "hydroxo"}, "about": "Each species is calculated as one molecule in vacuum, in its lowest form found. Molecules are chosen to fill series, and some have never been made.", "series": ["The ions of M(EtCp)(OH), in the gas", "The ions of Mn(OH)X, in the gas", "The ions of Mn(EtCp)X, in the gas", "The ions of Mn(EtCp)₂₋ₙ(OH)ₙ, in the gas"], "method": {"structure": "The lowest form found of the neutral, a sextet, from starts that the learned potential OrbMol-v2 proposed. It was relaxed in ωB97X-D3(BJ), in PySCF.", "cross_section": "The binary-encounter-Bethe (BEB) model of Kim and Rudd (Phys. Rev. A 50, 3954), a formula with no fitted constant, on the binding and kinetic energies of Hartree–Fock orbitals from PySCF 2.15.1. Those are in def2-TZVP. The level with the largest share (95%) of the orbital that ωB97X-D3(BJ)'s ion lacks is moved to ωB97M-V's vertical ionisation energy, as is any that lies above that, and the others keep Hartree–Fock's energies, which are often too deep. The rates depend strongly on those levels, so they're rougher than the peak. It's the total over all the ions that a collision gives, but leaves out excitation followed by autoionisation. Orbitals of like energies are listed together. Atoms beyond Ne have that basis uncontracted, and SBKJC core potentials, after Huo and Kim (Chem. Phys. Lett. 319, 576). Ionisation from those cores is left out.", "on_G₀W₀'s_levels": "The same sum, on ωB97X-D3(BJ)'s orbitals in that basis, with their binding energies from PySCF's G₀W₀ (density-fitted, by analytic continuation), and with no level moved. Each estimates a band of the photoelectron spectrum, without spin–orbit coupling, though beyond about 20 eV a real band often breaks up into satellites. Levels that DFT puts deeper than 40 eV only keep DFT's energies, and are marked so. A level's make-up is Löwdin's, in the free atoms' orbitals. Each spin has levels of its own, which only roughly stand for the ion's multiplets.", "dipole_and_polarisability": "ωB97M-V without its VV10 term, in PySCF, with all electrons in x2c-TZVPPall and diffuse functions. The polarisability is the electronic part alone, from the dipole in small static fields."}, "checks_against_measurements": ["On 1 measured peak cross section of a transition metal's compound, BEB on Hartree–Fock's levels is off by 0.30 Å² (2.0%), but that is too few to judge. BEB on G₀W₀'s levels is off by 9.7%.", "The rates, and the cross sections away from the peak, aren't checked.", "On 23 measured first photoelectron bands of transition metals' compounds (mostly closed shells), G₀W₀ is off by a mean of 0.25 eV (2.6%) and at most 0.7 eV, which passes the limit of 5% that was set beforehand. Their deeper levels aren't checked.", "On 16 measured polarisabilities (of hydrides, halides, three metallocenes and OsO4), ωB97M-V is off by a mean of 0.31 Å³ (3.6%), which passes the limit of 6% that was set beforehand, as do its trends. It had no case like this one, so this counts as unchecked."], "doubts": ["Some of these results are doubtful; see the notes after them."], "vertical_ionisation_energy_eV": {"ωB97M-V": 7.76, "PBE0-D3(BJ)": 7.62, "r²SCAN-D4": 7.34, "B2GP-PLYP-D3(BJ)": 7.9}, "Hartree–Fock_orbitals_[binding_eV,kinetic_eV,electrons]": [[8.2, 39.7, 1, "moved to the ionisation energy"], [8.4, 41.4, 1], [8.7, 31.2, 1], [9.0, 29.5, 1], [11.6, 67.7, 2], [11.7, 55.9, 1], [12.2, 58.3, 1], [13.0, 32.7, 2], [13.3, 35.3, 1], [13.3, 39.4, 1], [13.8, 33.6, 2], [14.2, 92.9, 1], [14.5, 32.9, 2], [14.6, 40.3, 2], [14.8, 42.5, 2], [14.9, 32.4, 2], [15.9, 31.8, 2], [16.3, 164.4, 2], [16.4, 47.1, 1], [16.6, 74.2, 1], [16.7, 27.4, 1], [16.8, 97.4, 1], [17.1, 149.2, 1], [17.7, 95.5, 1], [18.5, 29.8, 1], [18.7, 40.2, 1], [19.7, 33.7, 2], [20.3, 35.4, 2], [23.0, 36.0, 2], [26.0, 40.6, 4], [28.6, 36.2, 2], [32.0, 38.0, 2], [33.5, 73.0, 2], [59.9, 91.7, 3], [74.3, 94.6, 3], [98.8, 50.2, 1], [110.8, 51.1, 1], [305.6, 435.9, 14], [557.3, 794.5, 2]], "BEB_cross_section_Å²": {"8 eV": 0.0244, "10 eV": 0.595, "12 eV": 1.37, "15 eV": 3.01, "20 eV": 7.02, "30 eV": 13.3, "50 eV": 18.8, "70 eV": 20.3, "100 eV": 20.1, "200 eV": 16.4, "500 eV": 9.93, "1000 eV": 6.1}, "its_peak": {"eV": 80, "Å²": 20.4}, "BEB_rate_coefficient_for_Maxwellian_electrons_m³_per_s": {"kT = 2 eV": {"value": 7.5e-16, "with_the_methods'_highest_and_lowest_ionisation_energies": [7.3e-16, 8.3e-16]}, "kT = 3 eV": {"value": 4.8e-15, "with_the_methods'_highest_and_lowest_ionisation_energies": [4.7e-15, 5.1e-15]}, "kT = 5 eV": {"value": 2.8e-14, "with_the_methods'_highest_and_lowest_ionisation_energies": [2.7e-14, 2.8e-14]}, "kT = 10 eV": {"value": 1.4e-13, "with_the_methods'_highest_and_lowest_ionisation_energies": [1.4e-13, 1.4e-13]}}, "on_G₀W₀'s_levels": {"G₀W₀_levels_[binding_eV,kinetic_eV,electrons,make-up]": [[7.9, 64.6, 1, "78% C 2p"], [7.9, 74.3, 1, "70% C 2p"], [8.6, 36.2, 1, "88% C 2p"], [8.9, 33.8, 1, "90% C 2p"], [9.7, 93.6, 1, "51% O 2p, 32% Mn 3d"], [10.2, 62.5, 1, "68% O 2p, 23% C 2p"], [10.4, 58.1, 1, "90% O 2p"], [10.8, 60.8, 1, "90% O 2p"], [11.1, 118.7, 1, "52% Mn 3d, 21% O 2p"], [11.8, 147.7, 1, "81% Mn 3d"], [11.9, 85.8, 1, "40% C 2p, 37% Mn 3d"], [12.2, 74.2, 1, "47% C 2p, 28% Mn 3d"], [12.2, 115.7, 2, "60% Mn 3d, 20% C 2p"], [12.3, 34.7, 2, "66% C 2p, 31% H 1s"], [12.4, 99.6, 1, "48% Mn 3d, 26% C 2p"], [12.8, 33.3, 1, "78% C 2p"], [12.8, 38.5, 1, "75% C 2p"], [13.4, 35.8, 4, "74% C 2p, 21% H 1s"], [13.6, 30.3, 1, "78% C 2p"], [13.7, 35.0, 1, "70% C 2p, 27% H 1s"], [13.8, 51.0, 1, "58% C 2p, 24% H 1s"], [13.9, 38.6, 1, "71% C 2p"], [14.6, 33.4, 1, "68% C 2p"], [14.7, 37.1, 1, "55% C 2p"], [15.2, 44.1, 1, "43% O 2p, 27% C 2p"], [15.5, 28.3, 1, "60% C 2p, 25% H 1s"], [15.5, 34.8, 1, "52% C 2p, 26% H 1s"], [15.6, 53.3, 1, "42% O 2p, 24% C 2p"], [16.8, 32.0, 2, "63% C 2p, 21% H 1s"], [17.7, 32.4, 2, "52% C 2p, 25% H 1s"], [18.1, 35.6, 2, "52% C 2p, 23% C 2s"], [20.4, 36.8, 2, "38% C 2s, 31% C 2p"], [22.3, 41.4, 4, "54% C 2s, 29% C 2p"], [24.7, 36.9, 2, "59% C 2s"], [26.9, 39.2, 2, "65% C 2s, 23% C 2p"], [28.9, 73.3, 2, "74% O 2s"], [55.0, 91.8, 3, "99% Mn 3p", "DFT's"], [61.3, 94.0, 3, "100% Mn 3p", "DFT's"], [87.8, 50.1, 1, "98% Mn 3s", "DFT's"], [93.8, 50.9, 1, "99% Mn 3s", "DFT's"], [279.7, 435.5, 14, "99% C 1s", "DFT's"], [521.3, 793.9, 2, "100% O 1s", "DFT's"]], "BEB_cross_section_Å²": {"8 eV": 0.0162, "10 eV": 0.514, "12 eV": 1.4, "15 eV": 3.73, "20 eV": 8.53, "30 eV": 15.6, "50 eV": 21.7, "70 eV": 23.2, "100 eV": 22.9, "200 eV": 18.7, "500 eV": 11.3, "1000 eV": 6.95}, "its_peak": {"eV": 78, "Å²": 23.3}, "BEB_rate_coefficient_for_Maxwellian_electrons_m³_per_s": {"kT = 2 eV": 8.1e-16, "kT = 3 eV": 5.5e-15, "kT = 5 eV": 3.2e-14, "kT = 10 eV": 1.6e-13}, "agreement": "Its first level, at 7.87 eV, is 1% above ωB97M-V's vertical ionisation energy. Its peak is 14% above that on Hartree–Fock's levels, and its rate at kT = 3 eV is 14% above theirs."}, "in_ωB97M-V": {"dipole_moment_D": 1.34, "mean_polarisability_Å³": 16.1}, "atoms_in_ωB97X-D3(BJ)_Å": "Mn 0.000 0.000 0.000; C 1.764 -0.975 1.223; C 1.387 -1.911 0.218; C 2.238 -2.376 -0.938; C 1.656 -2.002 -2.305; C 0.040 -2.299 0.486; C -0.404 -1.613 1.653; C 0.662 -0.788 2.108; H 2.742 -0.496 1.304; H 3.245 -1.942 -0.831; H 2.365 -3.470 -0.877; H 0.658 -2.447 -2.449; H 2.300 -2.353 -3.128; H 1.549 -0.908 -2.406; H -0.542 -3.019 -0.093; H -1.380 -1.721 2.128; H 0.648 -0.150 2.993; O -0.436 1.268 -1.273; H -0.949 2.070 -1.155", "notes_on_the_results": {"doubts": ["In ωB97M-V, Mn(EtCp)(OH)⁺ at the neutral's structure is a mixture of spins (⟨S²⟩ is 6.62, against 6.00 for a pure quintet), and no energy is corrected for that."]}, "run_times": ["ωB97X-D3(BJ) relaxations of a neutral species, with its vibrations, and its single points in four functionals and with spin–orbit coupling, and its ions at that structure, its Hartree–Fock orbitals and its dipole in small fields, in PySCF (19 atoms): 2,146 s on 8 vCPUs (AMD EPYC).", "ωB97X-D3(BJ) single points of a neutral and its cation, with the neutral's Hartree–Fock orbitals and G0W0 levels, in PySCF (19 atoms): 456 s on 8 vCPUs (AMD EPYC)."]}